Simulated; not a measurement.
{"formula": "RbSrSiO3(OH)", "space_group": "P2_1", "property": "electric field gradients and quadrupole couplings", "method": {"name": "r²SCAN", "program": "dft", "known_error": "In our tests on 74 crystals, 83 quadrupole couplings of various elements lay typically 10% from the measured ones, and within 25% four times in five, though small ones can be far off."}, "notes": ["The gradients are for atoms at rest. Vzz is the tensor's principal value of largest size. A coupling is the size of eQVzz/h, for the isotope's tabulated quadrupole moment Q (Stone, IAEA, INDC(NDS)-0833, 2021). A site's number counts its element's sites in the structure's order.", "Our tests had no ²H. Where water or a CH₃, NH₃ or NH₄ group turns, a measured coupling is an average, and can be far smaller.", "The remaining notes are on the crystal's structure and ground state.", "The gap in r²SCAN is typically 20 to 30% too narrow, by our tests."], "caution": "Some of these results are doubtful; see the notes after them.", "structure": {"cell": {"a": 5.785, "b": 7.822, "c": 5.822, "beta": 118.87}, "sites": [["Rb", "2a", 0.1416, 0, 0.2829], ["Sr", "2a", 0.4886, 0.2559, 0.9931], ["H", "2a", 0.0081, 0.2758, 0.4576], ["Si", "2a", 0.1865, 0.5154, 0.3746], ["O", "2a", 0.0095, 0.8374, 0.7016], ["O", "2a", 0.0264, 0.1709, 0.7141], ["O", "2a", 0.3515, 0.508, 0.2155], ["O", "2a", 0.373, 0.5105, 0.6912]], "relaxed_in": "r²SCAN", "starting_structure": "a calculated one from the Materials Project"}, "values": {"sites": {"Rb": {"Vzz_1e21_V_per_m2": 5.3, "asymmetry": 0.96, "Vzz_axis": "at 51° to the line to its nearest atom, an H", "isotope": "87Rb", "quadrupole_coupling_size_MHz": 17.1, "highest_NQR_line_MHz": 9.78}, "Sr": {"Vzz_1e21_V_per_m2": -7.45, "asymmetry": 0.94, "isotope": "87Sr", "quadrupole_coupling_size_MHz": 54.9, "highest_NQR_line_MHz": 8.46}, "H": {"Vzz_1e21_V_per_m2": 2.47, "asymmetry": 0.08, "isotope": "2H", "quadrupole_coupling_size_MHz": 0.171, "highest_NQR_line_MHz": 0.131}, "Si": {"Vzz_1e21_V_per_m2": 3.92, "asymmetry": 0.29}, "O1": {"Vzz_1e21_V_per_m2": 10.2, "asymmetry": 0.72, "isotope": "17O", "quadrupole_coupling_size_MHz": 6.32, "highest_NQR_line_MHz": 1.75}, "O2": {"Vzz_1e21_V_per_m2": 4.22, "asymmetry": 0.73, "isotope": "17O", "quadrupole_coupling_size_MHz": 2.61, "highest_NQR_line_MHz": 0.723}, "O3": {"Vzz_1e21_V_per_m2": 4.31, "asymmetry": 0.53, "isotope": "17O", "quadrupole_coupling_size_MHz": 2.67, "highest_NQR_line_MHz": 0.763}, "O4": {"Vzz_1e21_V_per_m2": 4.31, "asymmetry": 0.44, "isotope": "17O", "quadrupole_coupling_size_MHz": 2.67, "highest_NQR_line_MHz": 0.772}}}, "ground_state": {"method": "r²SCAN", "program": "dft", "energy_above_hull_meV_per_atom": 24, "magnetic_order": "none"}, "notes_on_the_results": {"notes": ["Where the asymmetry is near 1, Vzz's sign and axis say little."]}, "run_times": {"this_property": ["r²SCAN single point with electric field gradients (16 atoms, 192 k-points): 13 s on 16 vCPUs (Intel Xeon)."]}}